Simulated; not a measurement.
{"formula": "Ca2SnI6", "space_group": "P-31m", "property": "Mössbauer parameters", "of": {"nucleus": "119Sn"}, "method": {"name": "r²SCAN+rVV10", "program": "dft", "known_error": "In our tests its isomer shifts missed 27 measured ones by 0.12 mm/s on average, and its splittings were typically a quarter off, and too large for tin(II)."}, "notes": ["The parameters are for atoms at rest. Velocities are for the γ ray of 23.87 keV. The splitting has the sign of eQVzz, for the excited level's tabulated quadrupole moment Q of −132 mb (Stone, IAEA, INDC(NDS)-0833, 2021).", "The isomer shift is against CaSnO₃ or SnO₂, from the density at the nucleus by a straight line that is fitted to the measured shifts of 27 sites. How well it ranks similar crystals hasn't been tested.", "Spin–orbit coupling is left out, which can move the gradients at and beside Sn and I. In our tests it moved some heavy elements' by next to nothing, and Bi's in Bi₂Se₃ by over half.", "The remaining notes are on the crystal's structure and ground state.", "The gap of a halide in r²SCAN+rVV10 is typically 25 to 35% too narrow, by our tests.", "With spin–orbit coupling a gap in r²SCAN+rVV10 is usually too narrow, so it needn't be nearer the real one than the gap without."], "values": {"sites": {"Sn": {"isomer_shift_mm_per_s": 4.06, "quadrupole_splitting_mm_per_s": -0.03, "Vzz_1e21_V_per_m2": 0.33, "asymmetry": 0, "Vzz_axis": "along c"}}}, "structure": {"cell": {"a": 7.774, "c": 6.957}, "sites": [["Ca", "2c", "1/3", "2/3", 0], ["Sn", "1a", 0, 0, 0], ["I", "6k", 0.3384, 0, 0.2565]], "relaxed_in": "r²SCAN+rVV10", "starting_structure": "a calculated one from the Alexandria database"}, "ground_state": {"method": "r²SCAN+rVV10", "program": "dft", "energy_above_hull_meV_per_atom": 0, "magnetic_order": "none"}, "notes_on_the_results": {"notes": ["By Löwdin's projections, Sn's valence shell holds 1.97 s and 1.67 p electrons, of which the p orbital along the axis of Vzz holds 0.55 electrons, and the two across it 0.56 each on average. These counts move charge from anions to cations, so they compare only between sites with like neighbours, and to about 0.03 electron. In our tests an imbalance of under 0.2 electron followed the gradient poorly. In a few test crystals an s electron was worth about +3.6 mm/s of shift, and a p electron −0.4."]}, "run_times": {"this_property": ["r²SCAN+rVV10 single point with electric field gradients (9 atoms, 150 k-points): 28 s on 4 vCPUs (Intel Xeon).", "r²SCAN+rVV10 single point (9 atoms, 150 k-points): 44 s on 4 vCPUs (Intel Xeon).", "Together these used 4.8 vCPU-minutes."]}}